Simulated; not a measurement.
{"formula": "Fe2IrPt6", "space_group": "Fmmm", "property": "Bader charges", "method": {"name": "r²SCAN, with Bader's analysis of the density", "program": "our DFT code", "known_error": "In our tests on over 100 crystals, our DFT code's and VASP's mean charges of an element differed by 0.01 e in the median, and by about 0.3 e at most, in perchlorates, where our DFT code's match a calculation with all the electrons."}, "notes": ["Sites are numbered by element in the order of the structure's list, and are given only where an element's atoms differ by 0.05 e or more.", "A Bader charge is not an oxidation state: in a salt it's usually smaller, and in an alloy it also counts how the atoms share the space.", "Our own script averages the atoms' charges, and gives any maximum of the density on a bond between two like atoms of a non-metal or metalloid to those atoms.", "Electrons between the atoms, as in an electride, count as an atom's unless the density has a maximum there.", "The values leave out spin–orbit coupling.", "The remaining notes are on the crystal's structure and ground state.", "r²SCAN puts the magnetic metals Cr, Fe and Co too low in energy beside many of their compounds, so one that has been made can seem unstable, most of all where that element is among its competing phases.", "r²SCAN can give a metal moments that are too large, or that the real one lacks, and can choose the wrong order."], "structure": {"cell": {"a": 3.876, "b": 11.634, "c": 11.666}, "sites": [["Fe", "8i", 0, 0, 0.342], ["Ir", "4a", 0, 0, 0], ["Pt", "8h", 0, 0.3362, 0], ["Pt", "16m", 0, 0.1572, 0.1696]], "relaxed_in": "r²SCAN", "starting_structure": "a calculated one from the Alexandria database"}, "values": {"mean_charges_e": {"Fe": 0.99, "Ir": -0.16, "Pt": -0.3}, "charges_of_unlike_sites_e": {"Pt1": -0.26, "Pt2": -0.32}, "mean_basin_volumes_Å3": {"Fe": 9.3, "Ir": 15.3, "Pt": 16.3}}, "ground_state": {"method": "r²SCAN", "program": "our DFT code", "energy_above_hull_meV_per_atom": 40, "magnetic_order": "antiferromagnetic"}, "run_times": {"this_property": ["Our DFT code, r²SCAN single point with Bader charges (18 atoms, 324 k-points, spin-polarised): 1.7 min on 16 vCPUs (AMD EPYC)."]}}